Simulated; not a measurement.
{"formula": "BaHgZnF6", "space_group": "P312", "property": "spin–orbit splittings at the band edges", "method": {"name": "r²SCAN with spin–orbit coupling", "program": "dft", "known_error": "In our tests on 11 semiconductors with no atom heavier than tellurium, r²SCAN's split-off energies were typically 5% under the measured ones (in Carrier and Wei, arXiv:cond-mat/0403409), while its gaps are usually too narrow, and its spin splittings have had only one test against measurement (Sakano et al., arXiv:1205.3005)."}, "notes": ["The bands, and so the gap, were made self-consistent with spin–orbit coupling, with no atom moved.", "Coordinates of k are in the reciprocal axes of the conventional cell.", "The remaining notes are on the crystal's structure and ground state.", "The gap of a halide in r²SCAN is typically 25 to 35% too narrow, by our tests."], "structure": {"cell": {"a": 5.729, "c": 5.472}, "sites": [["Ba", "1a", 0, 0, 0], ["Hg", "1d", "1/3", "2/3", 0.5], ["Zn", "1f", "2/3", "1/3", 0.5], ["F", "6l", 0.3807, 0.0347, 0.7114]], "relaxed_in": "r²SCAN", "starting_structure": "a calculated one from the Alexandria database"}, "values": {"r²SCAN_gap_without_the_coupling_eV": 3.49, "r²SCAN_gap_with_the_coupling_eV": 3.42, "valence_top_at": "near k = (0.33, 0.33, 0.08)", "conduction_bottom_at": "Γ", "valence_spin_splitting_meV": 14, "conduction_spin_splitting_meV": 0, "conduction_spin_splitting_coefficient_α_eV_Å": "under 0.05"}, "ground_state": {"method": "r²SCAN", "program": "dft", "energy_above_hull_meV_per_atom": 58, "magnetic_order": "none"}, "notes_on_the_results": {"notes": ["Without the coupling, neither edge is a threefold level that lies clear of the other bands, so no split-off energy is given.", "Spins at the valence edge: the band's two branches lie 14 meV apart, with their spins along [0 0 1]. The edge is a valley away from the k-points at which time reversal makes them meet, so it has no linear coefficient.", "Spins at the conduction edge: the band's two branches lie within 1 meV of each other. Near Γ they have no splitting that is linear in k, or one with a coefficient under 0.05 eV Å."]}, "run_times": {"this_property": ["r²SCAN+SOC single point with band energies (9 atoms, 80 k-points, with a search for the band edges over many further k-points): 17 s on 16 vCPUs (Intel Xeon)."]}}